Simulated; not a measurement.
{"material": "amorphous Al₆₁Zr₃₀Si₉ oxide", "family": "amorphous high-κ oxides", "design": {"base": "Al", "second": "Si", "second_percent": 9, "third": "Zr", "third_percent": 30, "fourth": null, "fourth_percent": 0, "nitrogen": 0}, "nominal_atomic_percent": {"Al": 22.63, "O": 62.89, "Si": 3.34, "Zr": 11.13}, "method": "One cell of this glass, which learned potentials quenched from the melt and DFT then relaxed. One cell's values scatter about the glass's. Springs kept the hot anions from pairing. So fast a quench leaves more disorder than a real glass has, and the composition may really crystallise or unmix. VASP then calculated the cells in r²SCAN+rVV10 at one k-point, without spin. A cell counts as relaxed if no force is over 0.15 eV/Å. A learned potential proposes how the ions follow a strain or a field, and directions in which it slides are pinned. That can leave one cell's modulus a fifth too high. The moduli are Voigt's averages, an upper bound. Neighbours are counted within 1.32 times the cation's usual distance to its three nearest anions, and their means are over the cations. The mean bond length averages each kind of bond's median. The formation energy is from the elements' crystals and molecules, whose runs had their own cutoff and k-meshes, with no correction. The electrons' responses are plain r²SCAN's. The spectrum is of independent electrons on a finer mesh, with the empty bands raised by HSE06's shift. Tauc's line is fitted where α is 30,000 to 200,000 per cm, and no gap is given where it ends well below the cells' lowest transitions. The index is at 633 nm, from ε∞ in a finite field, with that spectrum's dispersion.", "check_against_measurements": {"summary": "Against measurements on dense films and bulk glasses of oxides and oxynitrides, this method's mean error, and its root-mean-square error in a change, were: density 1% low and 5% (45 cases); Young's modulus 18% low and 21% (29 cases); index 1% high and 3% (34 cases); dielectric constant κ 3% low and 37% (76 cases); Tauc gap 13% low and 23% (31 cases, and 1 with no value). Over amorphous materials of all sorts, they were 1% high and 2% for 50 bond lengths, and 1% high and 13% for 53 coordination numbers. No formation energy or thermal conductivity was compared.", "properties": {"density": {"bar": "met", "least_change_taken_as_resolved": "12%"}, "Young's modulus": {"bar": "missed, with an error in a change of 21% (23% among films), against a bar of 11% and 64% for predicting no change", "least_change_taken_as_resolved": "26%"}, "refractive index": {"bar": "missed, with an error in a change of 4.1% among films, against a bar of 3.5% and 19% for predicting no change", "least_change_taken_as_resolved": "7%"}, "dielectric constant κ": {"bar": "missed, with an error in a change of 37% (45% among films), against a bar of 15% and 90% for predicting no change", "least_change_taken_as_resolved": "57%"}, "Tauc gap": {"bar": "missed, with an error in a change of 23%, against a bar of 9% and 39% for predicting no change", "least_change_taken_as_resolved": "26%"}, "mean bond length": {"bar": "missed, with an error in a change of 2.7% among films, against a bar of 2% and 22% for predicting no change", "least_change_taken_as_resolved": "4%"}, "mean coordination number": {"bar": "missed, with an error in a change of 13% (15% among films), against a bar of 10% and 69% for predicting no change", "least_change_taken_as_resolved": "17%"}}}, "known_limit": "In the comparison with measurements, five of nine films with much La or Zr had a calculated κ of 1.6 to 1.8 times the measured one, though two of LaLuO₃ had a third too little. So a rise in κ that comes from adding either may not be real.", "atoms_in_the_cell": {"Al": 22, "O": 61, "Si": 3, "Zr": 11}, "density_g_per_cm3": 3.935, "youngs_modulus_gpa": 150.595, "mean_coordination": 5.028, "mean_bond_length_angstrom": 1.917, "formation_energy_ev_per_atom": -3.335, "static_dielectric_constant": 10.949, "refractive_index": 1.836, "tauc_gap_ev": 5.651, "bulk_modulus_gpa": 124.106, "shear_modulus_gpa": 58.021, "electronic_dielectric_constant": 3.296, "hse06_gap_between_levels_at_gamma_ev": 5.246, "failures": [], "structure_from_the_learned_potential": {"cubic_cell_side_angstrom": 10.39, "positions_angstrom": {"Al": [[8.887, 9.225, 5.053], [3.207, 1.685, 2.435], [5.871, 9.838, 5.893], [7.115, 3.46, 8.386], [8.677, 10.215, 7.328], [1.874, 6.015, 0.103], [7.475, 7.363, 6.893], [9.165, 2.22, 4.864], [9.99, 4.16, 7.003], [5.853, 2.286, 0.587], [8.6, 1.048, 9.749], [5.207, 1.94, 5.827], [9.716, 7.815, 9.62], [8.02, 8.091, 2.291], [1.136, 9.265, 5.859], [7.172, 0.666, 3.273], [5.169, 9.929, 1.275], [2.091, 8.558, 8.613], [5.273, 3.772, 2.877], [9.56, 4.805, 9.869], [5.415, 6.906, 2.1], [4.517, 0.422, 8.769]], "O": [[1.569, 0.481, 6.562], [6.078, 0.767, 4.71], [9.899, 9.135, 6.67], [1.941, 8.02, 6.969], [2.786, 7.218, 9.504], [7.358, 9.182, 6.513], [7.303, 2.312, 9.79], [8.691, 0.754, 5.731], [8.833, 4.08, 8.366], [1.302, 4.491, 7.959], [5.271, 3.456, 4.608], [0.025, 3.706, 0.49], [6.698, 3.785, 1.796], [1.668, 1.872, 8.891], [7.917, 9.452, 3.499], [9.711, 0.946, 0.674], [5.845, 7.511, 8.167], [3.619, 6.378, 5.037], [10.197, 5.841, 6.497], [5.409, 9.775, 9.907], [1.819, 6.26, 1.838], [2.438, 8.741, 4.575], [6.276, 8.581, 1.679], [8.379, 1.919, 3.256], [5.068, 0.471, 7.071], [2.092, 4.37, 5.278], [9.675, 1.086, 8.266], [5.064, 8.48, 5.325], [1.021, 6.385, 4.364], [8.996, 3.903, 5.455], [2.584, 3.358, 3.114], [0.135, 9.386, 4.32], [8.138, 5.336, 0.312], [3.551, 0.166, 1.436], [2.954, 10.009, 9.06], [6.358, 0.835, 1.66], [0.545, 9.052, 9.291], [5.734, 4.552, 8.6], [0.214, 6.27, 9.837], [9.524, 7.311, 2.892], [4.583, 2.037, 9.546], [8.593, 8.228, 0.57], [6.441, 2.907, 6.829], [8.379, 7.445, 8.48], [3.719, 2.734, 6.682], [3.653, 5.339, 7.43], [3.416, 1.227, 4.169], [5.564, 6.724, 0.34], [0.354, 2.214, 4.012], [4.125, 7.843, 2.899], [0.416, 2.609, 6.592], [9.057, 4.547, 2.778], [4.608, 5.363, 2.657], [8.449, 7.417, 5.277], [1.219, 9.038, 1.368], [6.762, 5.855, 6.28], [7.865, 10.052, 8.965], [7.137, 6.371, 2.552], [3.133, 4.778, 10.087], [4.561, 2.626, 1.782], [1.577, 1.641, 1.648]], "Si": [[3.848, 7.936, 4.492], [0.753, 1.417, 7.627], [7.811, 5.006, 1.834]], "Zr": [[5.305, 4.668, 6.324], [9.389, 5.839, 4.538], [2.094, 2.377, 5.054], [3.026, 3.446, 8.568], [1.604, 0.173, 0.287], [0.981, 8.076, 3.019], [2.664, 5.272, 3.409], [4.613, 6.202, 9.118], [10.113, 2.478, 1.998], [6.868, 8.323, 9.784], [1.851, 5.967, 6.483]]}}, "structure_relaxed_by_dft": {"cubic_cell_side_angstrom": 10.389, "positions_angstrom": {"Al": [[8.873, 9.222, 5.06], [3.184, 1.672, 2.408], [5.874, 9.849, 5.93], [7.111, 3.476, 8.388], [8.688, 10.208, 7.337], [1.894, 6.041, 0.107], [7.476, 7.364, 6.904], [9.164, 2.208, 4.871], [9.994, 4.15, 7.011], [5.843, 2.285, 0.592], [8.594, 1.061, 9.746], [5.245, 1.959, 5.87], [9.735, 7.818, 9.617], [8.026, 8.102, 2.28], [1.128, 9.259, 5.836], [7.153, 0.672, 3.289], [5.169, 9.905, 1.286], [2.099, 8.567, 8.582], [5.258, 3.771, 2.866], [9.567, 4.809, 9.865], [5.425, 6.894, 2.1], [4.527, 0.436, 8.787]], "O": [[1.576, 0.469, 6.553], [6.064, 0.768, 4.732], [9.905, 9.129, 6.671], [1.942, 8.014, 6.946], [2.791, 7.241, 9.496], [7.367, 9.182, 6.516], [7.285, 2.317, 9.783], [8.695, 0.752, 5.745], [8.828, 4.082, 8.371], [1.293, 4.497, 7.959], [5.258, 3.451, 4.599], [10.389, 3.689, 0.49], [6.681, 3.787, 1.775], [1.687, 1.867, 8.883], [7.89, 9.449, 3.506], [9.67, 0.935, 0.697], [5.879, 7.516, 8.162], [3.629, 6.377, 5.007], [10.191, 5.831, 6.487], [5.421, 9.78, 9.913], [1.859, 6.308, 1.843], [2.41, 8.7, 4.543], [6.32, 8.569, 1.628], [8.365, 1.916, 3.274], [5.114, 0.503, 7.112], [2.153, 4.358, 5.289], [9.685, 1.081, 8.274], [4.974, 8.512, 5.459], [1.0, 6.337, 4.346], [9.003, 3.888, 5.462], [2.553, 3.341, 3.099], [0.112, 9.377, 4.315], [8.141, 5.348, 0.304], [3.549, 0.157, 1.401], [2.972, 10.006, 9.031], [6.337, 0.83, 1.68], [0.559, 9.057, 9.278], [5.719, 4.559, 8.578], [0.227, 6.274, 9.856], [9.499, 7.293, 2.89], [4.58, 2.051, 9.552], [8.622, 8.229, 0.565], [6.469, 2.94, 6.815], [8.4, 7.45, 8.48], [3.743, 2.728, 6.689], [3.643, 5.346, 7.425], [3.362, 1.176, 4.126], [5.53, 6.71, 0.343], [0.352, 2.196, 4.018], [4.254, 7.927, 2.937], [0.433, 2.607, 6.593], [9.047, 4.538, 2.778], [4.594, 5.369, 2.656], [8.443, 7.424, 5.285], [1.204, 9.03, 1.37], [6.755, 5.867, 6.255], [7.865, 10.058, 8.962], [7.131, 6.358, 2.553], [3.125, 4.792, 10.082], [4.542, 2.624, 1.776], [1.569, 1.634, 1.618]], "Si": [[3.854, 7.949, 4.508], [0.761, 1.408, 7.625], [7.808, 4.999, 1.824]], "Zr": [[5.286, 4.687, 6.295], [9.351, 5.823, 4.547], [2.103, 2.356, 5.047], [3.03, 3.447, 8.578], [1.618, 0.154, 0.274], [0.954, 8.054, 3.012], [2.649, 5.249, 3.41], [4.615, 6.223, 9.098], [10.104, 2.458, 2.004], [6.883, 8.33, 9.791], [1.841, 5.961, 6.469]]}}, "run_times": ["melt and quench on the learned potential PET-MAD-S 1.6 (with VASP's single points, to correct its pressure), 6 runs (97 to 102 atoms): 6,786 to 7,169 s each on 4 vCPUs (AMD EPYC).", "r²SCAN+rVV10 relaxation in VASP, 6 runs (97 to 102 atoms): 327 to 1,532 s each on 16 vCPUs (AMD EPYC, Intel Xeon).", "r²SCAN response to a field in VASP, 4 runs (97 to 102 atoms): 1,428 to 1,851 s each on 16 vCPUs (AMD EPYC).", "r²SCAN+rVV10 force constants in VASP, 4 runs (97 to 102 atoms): 467 to 565 s each on 16 vCPUs (AMD EPYC).", "r²SCAN+rVV10 elastic constants in VASP, 6 runs (97 to 102 atoms): 623 to 1,014 s each on 16 vCPUs (AMD EPYC).", "HSE06 levels in VASP, 4 runs (97 to 102 atoms): 145 to 217 s each on 16 vCPUs (AMD EPYC, Intel Xeon).", "r²SCAN optical spectrum in VASP, 4 runs (97 to 102 atoms): 397 to 754 s each on 16 vCPUs (AMD EPYC, Intel Xeon)."]}